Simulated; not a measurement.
{"formula": "LaPt2", "space_group": "Fd-3m", "property": "surface energy and work function", "of": {"face": "(1 1 0)", "termination": "half a plane of Pt, with LaPt at 1.38 Å beneath it as cut"}, "method": {"name": "r²SCAN on a slab", "program": "dft", "known_error": "In our r²SCAN tests, work functions were 0.2 eV too low on average and up to 0.7 (37 faces of 16 crystals), and five elements' mean surface energies within 21% of measurement; compounds' are untested."}, "notes": ["The surface stress is rough: in our test on one face of a metal, it went from 0.8 to 1.9 N/m with the mesh and the thickness.", "The cut leaves half of one plane on each side, and a face that ends in a whole plane can have very different values.", "The cut breaks 32.4 La–Pt (3.24 Å), 13.9 Pt–Pt (2.77 Å) and 4.6 La–La (3.39 Å) bonds per nm², for the two new faces together.", "The slab is bare and stoichiometric. A learned potential (PET-OMat) chose its cut and starting positions, from which r²SCAN relaxed it. A reconstruction may have been missed, and no other thickness was tried.", "The values leave out spin–orbit coupling."], "structure": {"origin_choice": 2, "cell": {"a": 7.823}, "sites": [["La", "8a", 0.125, 0.125, 0.125], ["Pt", "16d", 0.5, 0.5, 0.5]], "relaxed_in": "r²SCAN", "starting_structure": "a measured one from the Crystallography Open Database", "slab": {"atoms": 30, "thickness_A": 13.8, "surface_cell": {"a": 5.53, "b": 7.82, "gamma": 90.0}}}, "values": {"surface_energy_J_per_m2": 1.34, "work_function_eV": 3.59, "tensile_surface_stress_averaged_over_directions_N_per_m": 0.9, "outer_atoms_move_out_from_slab_middle_A": {"Pt": -0.24}}, "ground_state": {"method": "r²SCAN", "program": "dft", "energy_above_hull_meV_per_atom": 10, "magnetic_order": "none"}, "notes_on_the_results": {"notes": ["Another cut of this face gives 1.43 J/m², as the mean of its two sides.", "Another cut of this face gives 1.38 J/m²."]}, "run_times": {"this_property": ["The learned potential PET-OMat, first guess at the structure, which DFT may not use (6 atoms): 14 s on 4 vCPUs (AMD EPYC).", "The learned potential PET-OMat, screening and relaxations of candidate slabs, 3 runs (at most 112 atoms): from 40 s (1 face) to 3.9 min (7 faces) on 16 vCPUs, summing to 5.8 min.", "r²SCAN relaxation in a fixed cell, 7 runs (cell with vacuum): from 20 s (18 atoms, 49 k-points, 5 steps) to 2.4 min (36 atoms, 28 k-points, 7 steps) on 16 vCPUs, summing to 11 min.", "r²SCAN single point, 9 runs: from 20 s (12 atoms, 833 k-points) to 1.8 min (36 atoms, 60 k-points, cell with vacuum) on 16 vCPUs (AMD EPYC), summing to 8.3 min.", "r²SCAN single point, 2 runs (6 atoms): 54 s (1,500 k-points) and 96 s (1,680 k-points) on 4 vCPUs (AMD EPYC).", "Together these used 6.8 vCPU-hours.", "These runs were for 7 cuts of its faces together."]}}